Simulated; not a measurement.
{"formula": "La6Ir2AsSe3", "space_group": "C2/m", "property": "orbital make-up of the electronic states", "method": {"name": "r²SCAN+rVV10, with Löwdin's projections of the states", "program": "our DFT code", "known_error": "In our tests on 61 crystals, our DFT code and VASP agreed within 0.05 eV on a centre and 1 point on a share nine times in ten, but another choice of orbitals often changes a share by 10 to 60% of itself, and typically moves a centre by 0.1 eV, or by 0.3 for an early metal's d and 0.7 for a metal's p."}, "notes": ["Our DFT code projects the states on free atoms' orbitals, made orthogonal by Löwdin's method, and our own script averages over energy, so counts and shares are approximate.", "A shell's centre is the mean energy of the middle 80% of its filled states, over all its element's atoms, and its marks are the means around their 10% and 90% points. Its count includes its share of the bonds, so a formally empty shell has one too.", "Energies are from the Fermi level, and states are counted down to −12 eV, or −17 for La 5d, As 4s, As 4p and Se 4p. A shell may have gaps between its marks, so its centre is a mean and needn't be a level. Weight in a distant band can pull a mark far out, and the centre too.", "Densities of states are of both spins, and are converged to about 5%, except beside narrow peaks and in dips. Those at the Fermi level are averaged over about 0.1 eV, so beside a steep edge they take in its tail.", "The rest of the states lies in shells that aren't named, such as most elements' outer s, or in no orbital, as between the atoms. Most metals' empty p shells aren't projected on, so their neighbours' counts and shares take in part of that weight.", "The d shell of La is wide enough to take in part of the neighbours' states, so its weight in the filled states and at the Fermi level can be too high.", "The f shell of La is empty in the free atom, so its count is mixed in from other states, and its weight in the filled states and at the Fermi level depends much on the projection.", "These states are calculated without spin–orbit coupling, which would split Ir 5d and Se 4p."], "values": {"filled_shells": {"La 5d": {"electrons_per_atom": 2.0, "centre_eV": -2.95, "lower_mark_eV": null, "upper_mark_eV": -0.3}, "La 4f": {"electrons_per_atom": 0.2, "centre_eV": -2.38, "lower_mark_eV": -3.6, "upper_mark_eV": -0.9}, "Ir 5d": {"electrons_per_atom": 8.1, "centre_eV": -2.62, "lower_mark_eV": -3.4, "upper_mark_eV": -2.1}, "As 4s": {"electrons_per_atom": 1.5, "centre_eV": -10.37, "lower_mark_eV": -10.4, "upper_mark_eV": -10.3}, "As 4p": {"electrons_per_atom": 3.8, "centre_eV": -2.34, "lower_mark_eV": -3.4, "upper_mark_eV": -1.9}, "Se 4p": {"electrons_per_atom": 4.6, "centre_eV": -3.73, "lower_mark_eV": -4.5, "upper_mark_eV": -2.4}}, "states_at_the_fermi_level_per_eV_per_atom": 0.4, "mean_states_per_eV_per_atom_in_ranges_from_the_fermi_level": {"−1.5 to 0 eV": 0.17, "−0.3 to 0 eV": 0.44, "0 to 0.3 eV": 0.49, "0 to 1.5 eV": 0.72}, "shares_at_the_fermi_level_percent": {"La 5d": 67, "La 4f": 7, "Se 4p": 6, "Ir 5d": 3, "As 4p": 1, "the rest": 16}, "states_at_the_fermi_level_per_eV_per_atom_of_its_element": {"La 5d": 0.54, "La 4f": 0.056, "Ir 5d": 0.067, "As 4s": 0.002, "As 4p": 0.043, "Se 4p": 0.095}}, "structure": {"cell": {"a": 18.849, "b": 4.231, "c": 8.785, "beta": 105.6}, "sites": [["La", "4i", 0.1674, 0, 0.1056], ["La", "4i", 0.1739, 0, 0.5723], ["La", "4i", 0.4895, 0, 0.7488], ["Ir", "4i", 0.3321, 0, 0.6657], ["As", "2a", 0, 0, 0], ["Se", "2c", 0, 0, 0.5], ["Se", "4i", 0.3387, 0, 0.1629]], "relaxed_in": "r²SCAN+rVV10", "starting_structure": "a calculated one from the Alexandria database"}, "ground_state": {"method": "r²SCAN+rVV10", "program": "our DFT code", "energy_above_hull_meV_per_atom": 19, "magnetic_order": "none"}, "repeats": [{"of": "the analysis of the shells", "report": ["Where the record gives no value, any figure that this repeat has for it isn't a value either.", "Our own script projected VASP's r²SCAN+rVV10 states of our DFT code's structure on free atoms' orbitals, made orthogonal by Löwdin's method, so counts and shares are approximate.", "Filled states per atom, of the shells that this analysis covers, with their centre, and in brackets their mean energies around the 10% and the 90% mark: La 5d, 2.0 electrons at −2.94 eV (−6.39 to −0.32); La 4f, 0.2 electrons at −2.40 eV (−3.61 to −0.96); Ir 5d, 8.0 electrons at −2.61 eV (−3.38 to −2.11); As 4s, 1.5 electrons at −10.37 eV (−10.43 to −10.32); As 4p, 3.8 electrons at −2.34 eV (−3.41 to −1.89); Se 4p, 4.5 electrons at −3.73 eV (−4.48 to −2.37).", "Energies are from the Fermi level, and states are counted down to −12 eV, or −17 for La 5d, As 4s, As 4p and Se 4p. A shell may have gaps between its marks, and a little weight in a distant band can pull either one far out. The d shell of La is wide enough to take in part of its neighbours' states, so its count can be too high. The f shell of La is empty in the free atom, so what is counted in it is mixed in from other states, and depends much on the projection."]}, {"of": "the analysis of the Fermi level", "report": ["Where the record gives no value, any figure that this repeat has for it isn't a value either.", "Our own script projected VASP's r²SCAN+rVV10 states of our DFT code's structure on free atoms' orbitals, made orthogonal by Löwdin's method, so counts and shares are approximate.", "States at the Fermi level, per eV and per atom of each element: La 5d 0.543, La 4f 0.057, Ir 5d 0.067, As 4s 0.002, As 4p 0.043 and Se 4p 0.094. So the states there are 67% La 5d, 7% La 4f, 3% Ir 5d, 1% As 4p, 6% Se 4p and 16% in other orbitals. The d shell of La is wide enough to take in part of its neighbours' states, so its share can be too high. The f shell of La is empty in the free atom, so its share depends much on the projection.", "All the states, of both spins, per eV and atom: 0.403 at the Fermi level. Below it they average 0.439 over 0.3 eV and 0.167 over 1.5 eV, and above it 0.486 and 0.716.", "Within 1.5 eV of the Fermi level, and averaged over about 0.1 eV, that density is highest (0.90) at the upper end of that range. Unaveraged, it is under 0.002, as in a gap or a very light band, from about −1.60 to −0.75 eV."]}], "notes_on_the_results": {"notes": ["Part of La 5d lies far down, among the s bands, which pull its lower mark down to −6.5 eV, so that isn't given as a value.", "Within 1.5 eV of the Fermi level the density of states, per eV and atom and averaged over about 0.1 eV, is highest (0.90) at the upper end of that range. Unaveraged, it is under 0.002, as in a gap or a very light band, from about −1.57 to −0.77 eV."]}, "run_times": {"this_property": ["Our DFT code, r²SCAN+rVV10 single point with density of states (12 atoms, 405 k-points, 2,048-point k-mesh for the density of states): 2.5 min on 16 vCPUs (AMD EPYC)."]}}